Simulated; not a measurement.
{"formula": "Rb2RhBr2Cl4", "space_group": "I4/mmm", "property": "relaxed structure and formation energy", "method": {"name": "r²SCAN+rVV10", "program": "dft"}, "notes": ["A learned potential took the relaxation's first steps, and DFT finished it. No distortion of lower symmetry was looked for, except any that an order of spins or orbitals brings, so the crystal may be unstable against one.", "The hull is built from a list of measured and predicted phases of these elements, in the same method. Most of those were relaxed by a learned potential and then loosely by DFT, which in a few left the potential's cell as it was.", "In our tests the cohesive energies of 22 transition metals missed by 0.4 eV per atom on average, and a compound carries its elements' errors in proportion.", "The states at the Fermi level are averaged over about 0.1 eV.", "The formation energy is relative to bcc Rb, fcc Rh, solid Br₂ and Cl₂ molecules.", "Our list of phases has no other structure of this formula, so none was compared.", "Without a U, r²SCAN+rVV10 can turn an insulating oxide or halide with moments into a metal.", "The calculation leaves out spin–orbit coupling, which is strong on Rh, and can change or remove the moments, and with them the order and any gap.", "r²SCAN+rVV10 can give a metal moments that are too large, or that the real one lacks, and can choose the wrong order."], "caution": "Some of these results are doubtful; see the notes after them.", "structure": {"cell": {"a": 7.213, "c": 9.387}, "sites": [["Rb", "4d", 0, 0.5, 0.25], ["Rh", "2a", 0, 0, 0], ["Br", "4e", 0, 0, 0.2613], ["Cl", "8h", 0.2293, 0.2293, 0]], "relaxed_in": "r²SCAN+rVV10", "before_relaxation": {"source": "a calculated one from the Alexandria database", "space_group": "I4/mmm", "cell": {"a": 7.411, "c": 9.937}, "sites": [["Rb", "4d", 0, 0.5, 0.25], ["Rh", "2a", 0, 0, 0], ["Br", "4e", 0, 0, 0.2507], ["Cl", "8h", 0.2248, 0.2248, 0]]}}, "values": {"formation_energy_eV_per_atom": -1.407, "energy_above_hull_meV_per_atom": 23, "cohesive_energy_eV_per_atom": 3.15, "band_gap_eV": 0.0, "states_at_fermi_level_per_eV_per_atom": 0.54, "unenhanced_sommerfeld_coefficient_mJ_per_K2_per_mol_of_atoms": 1.28, "density_g_per_cm3": 3.91, "volume_Å3_per_atom": 27.13, "magnetic_order": "ferromagnetic", "kind_of_order_is_decided_in_this_method": true, "net_moment_μB_per_formula_unit": 1.0, "dimensions_of_bonding": 3, "is_polar": false, "nearest_neighbours_Å": {"Rh–Cl": 2.34, "Rh–Br": 2.45, "Rb–Cl": 3.47}, "neighbours": {"Rb": "8 Cl at 3.47 Å and 4 Br at 3.61 Å [RbCl₈Br₄ cuboctahedron]", "Rh": "4 Cl at 2.34 Å and 2 Br at 2.45 Å [RhCl₄Br₂ octahedron]", "Br": "1 Rh at 2.45 Å and 4 Rb at 3.61 Å", "Cl": "1 Rh at 2.34 Å and 4 Rb at 3.47 Å"}, "lowest_mixture_of_other_formulas": [{"formula": "Rb3Rh2Cl9", "space_group": "P6_3/mmc", "share_of_atoms": 0.691, "formation_energy_eV_per_atom": -1.576, "structure_is_by_analogy": true}, {"formula": "RbBr3", "space_group": "Pnma", "share_of_atoms": 0.222, "formation_energy_eV_per_atom": -1.063, "structure_is_by_analogy": true}, {"formula": "Rb3Rh2Br9", "space_group": "P6_3/mmc", "share_of_atoms": 0.086, "formation_energy_eV_per_atom": -1.204, "structure_is_by_analogy": true}], "energy_above_that_mixture_meV_per_atom": 23}, "notes_on_the_results": {"notes": ["The Rh ions lie on a symmetry axis and, by a rough count from the net moment, may have their d level partly filled. Uniform strains that split it led to no clearly lower state, but no run started from a Jahn–Teller distortion that alternates from ion to ion. So r²SCAN+rVV10 could have missed a gap that needs such a distortion, or an order of the orbitals or charges."], "on_the_method": {"known_error": "On compounds with a large volume per atom in our tests, it missed measured formation enthalpies by 0.06 eV per atom and volumes by 1.7% on average. Its competing phases and elements may have used any of our builds. Put on one zero, their energies agreed within 0.13 meV per atom in nine of ten, but about one magnetic run in fifty ended in another state."}}, "run_times": {"relaxation_and_ground_state": ["The learned potential PET-MAD, first guess at the structure, which DFT may not use (9 atoms): 19 s on 4 vCPUs (AMD EPYC).", "r²SCAN+rVV10 single point, 9 runs: from 4 s (9 atoms, 75 k-points, spin-polarised, light settings) to 21 s (18 atoms, 36 k-points, spin-polarised, light settings) on 4 vCPUs, summing to 1.8 min.", "r²SCAN+rVV10 single point, 7 runs (spin-polarised): from 10 s (9 atoms, 7×7×7 k-mesh) to 89 s (18 atoms, 256 k-points) on 16 vCPUs, summing to 3.6 min.", "r²SCAN+rVV10 relaxation, 4 runs (spin-polarised): from 10 s (9 atoms, 144 k-points, 6 steps) to 79 s (36 atoms, 48 k-points, 4 steps) on 16 vCPUs, summing to 2.4 min.", "r²SCAN+rVV10 single point with band energies, 2 runs (9 atoms, 8×8×8 k-mesh, spin-polarised): 10 s (bands at 6 k-points) and 21 s (bands at 106 k-points) on 16 vCPUs (Intel Xeon).", "Together these used 1.9 vCPU-hours."]}}